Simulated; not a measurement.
{"property": "formation energy and charge levels of a defect in a 2D semiconductor or insulator", "host": "monolayer MoS₂ (2H) under 4% biaxial tension", "formula": "MoS2", "defect": "Si on a site of S", "symbol": "Si_S", "series": ["Atoms on a site of S, in monolayer MoS₂ under 4% biaxial tension, with what is put in changing", "Si_S in monolayer MoS₂, with the biaxial strain changing"], "method": "Plane-wave PAW DFT in our DFT code, on a free-standing monolayer that repeats only in its plane, with no symmetry and no vibrations. r²SCAN+rVV10 made 64 rough relaxations in a cell of 48 sites at one k-point, from different sites, remade bonds, random moves and net spins, and from the lowest neutral shapes among 120 relaxations in a learned potential. The search had no starts from the learned potential PET-MAD. In 3,051 other cases its starts gave a neutral form over 0.1 eV (4% of a typical gap) below the other first starts' in 1.0%, and such a form of another defect in 2.4%. That test covered only neutral states. r²SCAN+rVV10 relaxed the lowest few at each charge in the main cell of 108 sites at Γ, and HSE06, which has no dispersion here, relaxed the lowest few of those, and each charge's shape at the next. r²SCAN+rVV10 also tried HSE06's lowest. rev-vdW-DF2 relaxed only r²SCAN+rVV10's lowest, or failing that HSE06's. Each of these three functionals has its own lattice, which is strained and held. Forces were brought under 0.025 eV/Å. The charges from −2 to +2 were tried. The screened hybrid is a single point on HSE06's structure. It is r²SCAN with a share of exact exchange that follows the sheet's calculated screening, from 5% at short range to 100% at long range. Spin–orbit coupling is only in the values that name it, which are single points with any moment along the normal. Each listed charge's lowest state in the main cell was tested by our DFT code's search for lower electronic states. A charged cell is corrected to a lone defect by our own form of the dielectric-slab correction (after Komsa and others, Phys. Rev. X 4, 031044), with r²SCAN+rVV10's static polarisabilities and the far atoms' potentials.", "lab_check_and_known_error": "This kind missed its lab check for levels, sites and ionisation energies, and passed it for the type of doping. The levels were measured by tunnelling in Mo and W dichalcogenides on substrates, while these sheets are free, and are themselves uncertain by 0.1 to 0.35 eV. With spin–orbit shifts added, HSE06's one-electron levels missed 21 measured depths by 0.30 eV on average (14% of the gap, against a mark of 10%), mostly by being shallower, and ordered 87% of clearly different pairs rightly. Its charge transition levels missed 12 by 0.29 eV (15%), the screened hybrid's by 0.27 (14%), and both ordered only 55% rightly. HSE06 had the measured type of doping in 24 of 26 cases, and the site, shape or spin in 10 of 14, some of them measured on thicker crystals, and two hosts' ionisation energies missed by 3% on average. Before doubtful measurements were set aside those were 25 of 29, 10 of 15 and, for three hosts, 6%. No formation energy was checked against a measurement. In r²SCAN+rVV10, and mostly in Mo and W dichalcogenides, a cell about twice as large moved formation energies and levels by 0.02 eV on average (under 1% of the mean energy or gap), though a shallow carrier's can move by 0.2. In that functional VASP repeated 49 formation energies to 0.02 eV on average (0.7% of their mean size), and 99 levels to under 0.01 eV (0.3% of the gap). In 59 cases from across this kind, a search with three times the starts found an HSE06 state that was over 0.1 eV lower (4% of a typical gap) at 10 of 195 charges, by up to 0.85 eV, though at none in a Mo or W dichalcogenide.", "definitions": "A defect counts as named while its guests stay near their sites and no other atom leaves its own by most of a bond. Other defects of the same atoms, such as swaps, weren't searched in full. Charge transition levels are thermodynamic, between the lowest shapes and spins found at each charge, and include the weakly screened energy of charging a sheet in vacuum. Of the band gaps, only the screened hybrid's and G₀W₀'s have that energy too, so a level just beyond another method's edge (a negative depth) can be inside a free sheet's gap. The screened hybrid's depths can be a few tenths of an eV too large, as its gap is mostly wider than G₀W₀'s and lacks spin–orbit coupling. A substrate or a dielectric would narrow the gap, and make donors and acceptors shallower. A carrier spreads over the cell if its mean weight on the outer half of the atoms is over 60% of that on all. A charge that is only such a carrier isn't counted, and a method that doesn't hold a charge has no value for its levels. A defect that is positive at mid-gap acts as a donor, and one that is negative as an acceptor, while a neutral one may still be a deep trap. There two charges are given where a level lies within 0.1 eV, and a neutral defect's spread carrier counts as given up. The screening length is 2π times the in-plane polarisability. One-electron levels are Kohn–Sham eigenvalues above that method's valence band, aligned by the far atoms with no charge correction. They're among the ten bands on either side of the last filled one, less those that spread over the cell. Without spin or spin–orbit coupling each holds two electrons. HSE06's solid reservoirs have r²SCAN+rVV10's cells, which are scaled to its own minimum unless they hold layers, chains or molecules. In a limit that is rich in one of the host's elements, the monolayer sets the other's, and no further compound is considered. A method in which the monolayer is unstable against its elements has no such limits. Heights count from the bent sheet, and nearest atoms are in Å from the defect's middle, with z along the normal. Moments are Hirshfeld's. A small v is a vacancy.", "notes": ["At the charge +2, r²SCAN+rVV10 didn't hold a further hole at the defect.", "At the charge +1, r²SCAN+rVV10 didn't hold a further hole at the defect.", "In HSE06 the level to the charge -2 lies well inside the conduction band, and isn't listed.", "In HSE06 the charge -1 is stable over less than 0.15 eV, which is within the method's error."], "host_values": {"lattice_constants_Å": {"HSE06": [3.276], "r²SCAN+rVV10": [3.299], "rev-vdW-DF2": [3.297]}, "bonds_in_HSE06_Å": {"Mo–S": [2.42]}, "band_gap_eV": {"HSE06": 1.29, "screened hybrid": 1.76, "r²SCAN+rVV10": 0.88, "rev-vdW-DF2": 0.9, "r²SCAN+rVV10 with spin–orbit coupling": 0.88}, "valence_band_from_the_vacuum_eV": {"HSE06": -6.16, "screened hybrid": -6.36, "r²SCAN+rVV10": -5.9, "rev-vdW-DF2": -5.94, "r²SCAN+rVV10 with spin–orbit coupling": -5.9}, "static_screening_length_in_r²SCAN+rVV10_Å": 46.4, "formation_energy_eV_per_formula_unit": {"HSE06": -2.77, "r²SCAN+rVV10": -2.63, "rev-vdW-DF2": -2.54}}, "formation_energy_when_neutral_eV": {"from diamond-structure Si and α-S": {"HSE06": 2.86, "r²SCAN+rVV10": 2.94, "rev-vdW-DF2": 2.82}, "on the two limits": "They are lower bounds, since a guest's own compounds with the host's elements may form first, which can raise them by several eV.", "Mo-rich, with Si from diamond-structure Si": {"HSE06": 1.47, "r²SCAN+rVV10": 1.63, "rev-vdW-DF2": 1.55}, "S-rich, with Si from diamond-structure Si": {"HSE06": 2.86, "r²SCAN+rVV10": 2.94, "rev-vdW-DF2": 2.82}}, "charge_with_the_Fermi_level_at_mid_gap": {"HSE06": "0", "screened hybrid": "0", "r²SCAN+rVV10": "0", "rev-vdW-DF2": "0"}, "charges_stable_within_the_gap": {"HSE06": [0, -1], "screened hybrid": [0, -1]}, "charge_transition_levels": [{"transition": "(0/-1)", "from_the_vacuum_eV": {"HSE06": -4.99, "screened hybrid": -5.06, "r²SCAN+rVV10": -5.0, "rev-vdW-DF2": -5.0, "r²SCAN+rVV10 with spin–orbit coupling": -5.0}, "above_the_valence_band_eV": {"HSE06": 1.17, "screened hybrid": 1.3, "r²SCAN+rVV10": 0.9, "rev-vdW-DF2": 0.94, "r²SCAN+rVV10 with spin–orbit coupling": 0.9}, "below_the_conduction_band_eV": {"HSE06": 0.12, "screened hybrid": 0.46, "r²SCAN+rVV10": -0.02, "rev-vdW-DF2": -0.04, "r²SCAN+rVV10 with spin–orbit coupling": -0.03}}], "agreement_of_the_methods": "HSE06, r²SCAN+rVV10 and rev-vdW-DF2 agree on the sign of the formation energy from the elements, and span 0.12 eV, or 4% of the largest. HSE06, screened hybrid, r²SCAN+rVV10 and rev-vdW-DF2 agree on its charge at mid-gap. From the vacuum, the 4 functionals' (0/-1) levels span 0.07 eV, or 5% of HSE06's gap.", "states": [{"charge": 0, "method": "HSE06", "net_spin_μB": 0, "structure": "One Si lies 0.40 Å inwards from a site of S, with 3 Mo at 2.40 Å and 1 S at 2.41 Å.", "Bader_charges_e": ["Si +0.46"], "one_electron_levels_in_the_gap_eV": {"HSE06": [], "r²SCAN+rVV10 with spin–orbit coupling": []}, "nearest_atoms": ["Si 0.00 0.00 1.11", "Mo 0.00 -2.11 -0.03", "Mo 1.83 1.06 -0.03", "Mo -1.83 1.06 -0.03", "S 0.00 0.00 -1.29", "S -1.69 2.88 1.52", "S -3.34 0.02 1.52", "S 1.65 -2.90 1.52", "S 3.34 0.02 1.52", "S 1.69 2.88 1.52", "S -1.66 -2.90 1.52"]}, {"charge": -1, "method": "HSE06", "net_spin_μB": 1, "structure": "One Si lies on a site of S, with 3 Mo at 2.49 Å.", "largest_moments_μB": ["Si 0.57", "Mo 0.09", "Mo 0.09", "Mo 0.09"], "Bader_charges_e": ["Si +0.20"], "one_electron_levels_in_the_gap_eV": {"HSE06": ["0.16: up, filled, 48% on Mo, 26% on S, 26% on Si"], "r²SCAN+rVV10 with spin–orbit coupling": ["0.16: filled"]}, "charge_correction_eV": 0.69, "nearest_atoms": ["Si 0.00 0.00 1.48", "Mo 0.00 -1.97 -0.04", "Mo 1.71 0.99 -0.04", "Mo -1.71 0.99 -0.04", "S 0.00 0.00 -1.47", "S 1.64 -2.85 1.50", "S -3.28 0.00 1.50", "S -1.65 2.84 1.50", "S 3.28 0.00 1.50", "S 1.64 2.84 1.50", "S -1.64 -2.85 1.50"], "next_states_found": [{"higher_by_eV": {"HSE06": 0.29}, "net_spin_μB": 1, "structure": "One Si lies 0.45 Å inwards and 0.07 Å sideways from a site of S, with 1 S at 2.32 Å and 3 Mo at 2.42 Å. Its moments are opposed (a broken-symmetry state), so this isn't a true gap between multiplets."}]}], "run_times": ["r²SCAN+rVV10 single point in our DFT code (48 atoms): 20 s on 4 vCPUs (AMD EPYC).", "r²SCAN+rVV10 rough relaxations of the search, up to eight in turn, in our DFT code, 17 runs (48 atoms): 42 to 1,052 s each on 4 vCPUs (AMD EPYC 9755).", "relaxations with a learned potential, and not DFT (48 atoms): 2 s on one shared H100.", "r²SCAN+rVV10 single point in our DFT code, 4 runs (108 atoms): 23 to 123 s each on 16 vCPUs (AMD EPYC, AMD EPYC 9755).", "r²SCAN+rVV10 relaxation in our DFT code, 9 runs (108 atoms): 61 to 305 s each on 16 vCPUs (AMD EPYC 9755, Intel Xeon 6975P-C).", "HSE06 single point in our DFT code (108 atoms): 11 s on one H200.", "HSE06 relaxation in our DFT code, 7 runs (108 atoms): 13 to 22 s each on one H100.", "HSE06 search for a lower electronic state in our DFT code, 3 runs (108 atoms): 29 to 60 s each on one H100.", "r²SCAN+rVV10 search for a lower electronic state in our DFT code, 2 runs (108 atoms): 277 to 480 s each on 16 vCPUs (AMD EPYC 9755).", "screened hybrid single point in our DFT code (108 atoms): 22 s on one H200.", "screened hybrid single point with a search for a lower electronic state in our DFT code, 3 runs (108 atoms): 36 to 75 s each on one H100.", "rev-vdW-DF2 single point in our DFT code (108 atoms): 31 s on 16 vCPUs (AMD EPYC).", "rev-vdW-DF2 relaxation with a search for a lower electronic state in our DFT code, 3 runs (108 atoms): 79 to 214 s each on 16 vCPUs (AMD EPYC 9755).", "r²SCAN+rVV10 spin–orbit single point in our DFT code (108 atoms): 16 s on one H200.", "r²SCAN+rVV10 spin–orbit single point with a search for a lower electronic state in our DFT code, 2 runs (108 atoms): 15 to 31 s each on one H100."]}